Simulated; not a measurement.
{"formula": "Ga5As3Se3", "space_group": "Pmm2", "property": "point defect", "of": {"defect": "F on Se's site", "site": ["Se", "1b", 0, 0.5, 0.7553]}, "method": {"name": "DD-RSH-CAM supercell at one k-point, with the atoms held where r²SCAN+rVV10 left them after a search in PBEsol, and corrected for its size", "program": "VASP 6.6.1, with our DFT code for the band gap and the permittivities, and pydefect 0.10.1 for the correction", "known_error": "Seventeen donors' levels were 0.19 eV from measured ones on average, but the six deeper than 0.1 eV were 0.4 off and the worst 1.7."}, "notes": ["Charges from +1 to −3 were calculated, in a supercell of 55 atoms whose images lie 9.7 Å apart. There, at one mean-value k-point, away from Γ, VASP relaxed 19 defect structures with PBEsol, and then, with r²SCAN+rVV10, the best at each charge that the defect held. A relaxation stops, often at its first step in the second functional, once it is predicted to gain under 4 meV more in the first or 8 meV in the second, and that gain is counted. One that runs out of steps may have up to 50 meV left. The size correction (after Kumagai and Oba) uses a static permittivity of 11.1 to 12.8 by axis. Of two sites it is on the one that is lowest at a charge of +1, by 0.88 eV in PBEsol. Its other charges were started only there, and on another site its levels may differ.", "VASP then ran DD-RSH-CAM on four of the defect's structures and on the perfect cell, with the atoms held. Those are the states that were stable in r²SCAN or might become so, and the hybrid hasn't tested any other charge. The valence-band top is the perfect cell's highest level, moved by r²SCAN's step from its k-point to the true top, and the gap of 1.7 eV is DD-RSH-CAM's by our DFT code. DD-RSH-CAM's share of exact exchange falls from 100% at short range to 11% at long range, which is the inverse of the crystal's electronic permittivity, and is half way between at 0.4 Å.", "Only the nearest neighbours are listed, so longer bonds may be left out."], "caution": "The crystal's structure or ground state is in some doubt; see the notes after the results.", "values": {"host_band_gap_eV": 1.69, "stable_charges": [1, -1], "transition_levels": [{"charges": "+1/-1", "above_valence_band_eV": 1.42, "below_conduction_band_eV": 0.28}]}, "structure": {"cell": {"a": 3.932, "b": 11.768, "c": 5.62}, "sites": [["Ga", "1a", 0, 0, 0], ["Ga", "2g", 0, 0.3419, 0.0079], ["Ga", "2h", 0.5, 0.1695, 0.5033], ["As", "1c", 0.5, 0, 0.2541], ["As", "2g", 0, 0.1718, 0.7573], ["Se", "1b", 0, 0.5, 0.7553], ["Se", "2h", 0.5, 0.3454, 0.2768]], "relaxed_in": "r²SCAN+rVV10", "starting_structure": "a calculated one, made by putting other elements into a structure from the Materials Project or the Crystallography Open Database and relaxing it with the learned potential PET-OMat"}, "ground_state": {"method": "r²SCAN+rVV10", "program": "our DFT code", "energy_above_hull_meV_per_atom": 7, "magnetic_order": "none"}, "notes_on_the_results": {"notes": ["As the Fermi level rises through the gap, the defect's charge goes from +1 to −1. (+1/−1) lies 1.42 eV above the valence-band top and 0.28 eV below the conduction-band bottom. It takes more than one electron at once (negative U), and there the charge 0 lies 0.17 eV higher.", "Counting from the valence-band top, the study from r²SCAN+rVV10's energies, in HSE06's gap of 1.5 eV, has (+1/−1) at 1.11 eV. That puts (+1/−1) 0.36 eV below HSE06's conduction-band bottom.", "At a charge of +1, it has 2 Ga at 1.99 Å, where Se had 2 Ga at 2.34 Å, and lies 1.0 Å off the site. At a charge of −1, it has 1 Ga at 1.84 Å, where Se had 2 Ga at 2.34 Å (of which 1 Ga is now 3.14 Å away), and lies 1.2 Å off the site.", "The remaining notes are on the crystal's structure and ground state.", "At its size, the gap in r²SCAN+rVV10 is typically 20 to 40% too narrow, by our tests, and can be under half the real one."]}, "run_times": {"this_property": ["Our DFT code, r²SCAN DFPT permittivity and Born charges with their ground state (11 atoms, 100 k-points, further k-points of its own for the field's response): 2.4 min on 4 vCPUs (AMD EPYC 9R45).", "Our DFT code, RPA@r²SCAN dielectric matrix at one q-point with its ground state (11 atoms, 4 k-points, 1,085 empty bands, 150 eV screening cutoff): 90 s on 16 vCPUs (Intel Xeon).", "Our DFT code, DD-RSH-CAM single point (11 atoms, 64 k-points): 1.7 min on 16 vCPUs (Intel Xeon).", "Our DFT code, DD-RSH-CAM's screened stand-in single point with band energies (11 atoms, 64 k-points, bands at 1 k-point): 4.1 min on 16 vCPUs (Intel Xeon).", "Our DFT code, r²SCAN single point, 2 runs (11 atoms): 19 s (32 k-points) and 36 s (140 k-points) on 4 vCPUs (AMD EPYC).", "Our DFT code, r²SCAN single point with band energies (11 atoms, 100 k-points, bands at 118 k-points): 21 s on 16 vCPUs (AMD EPYC).", "Our DFT code, r²SCAN single point with band energies (11 atoms, 100 k-points, bands at 26 k-points): 25 s on 4 vCPUs (AMD EPYC).", "Our DFT code, HSE06 single point with band energies (11 atoms, 64 k-points, bands at 1 k-point): 3.2 min on 16 vCPUs (Intel Xeon).", "Our DFT code, r²SCAN single point with band energies (11 atoms, 72 k-points, bands at 4 k-points): 24 s on 4 vCPUs (Intel Xeon).", "Our DFT code, r²SCAN DFPT Γ-point phonons, permittivity and Born charges with their ground state (11 atoms, 100 k-points, further k-points of its own for the field's response): 3.0 min on 16 vCPUs (Intel Xeon).", "pydefect, finite-size charge corrections, 25 runs: 1 to 3 s each on 4 vCPUs, summing to 44 s.", "Its runs, timed or not, include those on the perfect crystal, and the semilocal search for the defect's structures."]}}